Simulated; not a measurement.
{"material": "amorphous Ti₀.₇Hf₀.₃O₂ on InSb", "family": "amorphous insulators on silicon, germanium and other cubic channels", "design": {"channel": "InSb", "host": "Ti", "guest": "Hf", "share": 0.3, "nitrogen": 0}, "what": "one periodic stack of amorphous Ti₀.₇Hf₀.₃O₂ and InSb(001), with two interfaces", "formula": "Hf18In48Ti42O132Sb40", "method": "A stack is periodic, with two abrupt interfaces on InSb(001), and has no native oxide, interlayer, hydrogen or fixed charge. Both of the channel's faces end in In. The insulator has just enough extra anions to take the electrons of the faces' cut bonds. The insulator was melted and quenched between the faces by the learned potential PET-MAD, with every mass set to 25 u, under restraints that keep the channel whole, its back bonds free of anions, the anions apart and the film unpolarised. Then r²SCAN relaxed it for up to about eight steps at one k-point, with the channel's inner planes held, and lined up the two sides by the potentials at their atoms. The insulator's edges are medians over 6 cells of the glass alone, which PET-MAD quenched and r²SCAN relaxed. They are from PBE0 with 1/ε∞ of exact exchange, in one snapshot of PET-MAD's zero-point and 300 K vibrations. The channel's edges are HSE06's at r²SCAN's lattice, with the valence edge raised as spin–orbit coupling raises r²SCAN's. The code is our DFT code, but for the channel's lattice and spin–orbit shift and the glass's ε∞, which are VASP's.", "check_against_measurements": {"summary": "This method failed its check, against internal photoemission from one group on 12 channels and photoemission from seven groups on silicon. Between channels, a change in the insulator's conduction edge over the channel's valence edge was 0.68 eV off (root mean square), where 0.5 was allowed and predicting no change gives 0.70. A change of insulator was 0.69 eV off for electrons, against 0.64, and 0.87 for holes, against 0.92. Without silica, both were about twice as far off as predicting no change. Against internal photoemission, the conduction edges of insulators other than silica lay 0.5 eV too low on silicon, on average, and 0.5 eV too high on germanium. Barriers for holes were 0.7 eV too high on average, and Al₂O₃'s and HfO₂'s on silicon 0.9 to 2.3 eV too high. Nine of the alloy channels weren't compared, SiGe among them. The channel's gap, which the barrier for electrons subtracts, is unchecked, as are the density, the permittivity and the bonds.", "properties": {}}, "caveats": ["The potential feels no long-range field, and it sets where the ions near the interface end up, and so the interface's dipole. Melting eight pairs again in r²SCAN moved their mean barriers by up to 0.7 eV, and the standard errors leave that out.", "A stack has a gap if r²SCAN gives it over 0.3 eV at its one k-point. The others are averaged in, and the mean is unsound if they are the majority.", "By our own rule, a cell is partly crystallised if its cations' strongest Bragg peak is over half a perfect crystal's. Glassy ones have 0.15 to 0.4 of it, and some lie between.", "The hybrid's gaps of these glasses can miss those of real films by about 2 eV either way. Silica's is 9.9 eV against a measured 8.9 (Afanas'ev and Stesmans, 2000)."], "caution": "Some of these results are doubtful; see the notes after them.", "this_stack": {"electron_barrier_ev": 1.842, "hole_barrier_ev": 3.059, "r2scan_gap_at_one_k_point_ev": 0.767}, "mean_of_all_stacks": {"electron_barrier_ev": 1.978, "hole_barrier_ev": 2.922, "percent_with_a_gap": 100.0}, "partly_crystallised": false, "strongest_bragg_peak_of_the_cations": 0.208, "mean_atom_of_the_channel_faces": {"bonds_to_insulator_anions": 2.562, "bonds_to_insulator_cations": 0.312, "bonds_along_the_face": 0.0, "share_with_under_four_bonds": 0.0}, "largest_force_left_ev_angstrom": 0.084, "quench_ps": 14.4, "structure_from_learned_potential": {"lattice_angstrom": [[13.113, 0.0, 0.0], [0.0, 13.113, 0.0], [0.0, 0.0, 32.748]], "sites_fractional": [["In", 0.002, 0.005, 0.5067], ["In", 0.2809, 0.1689, 0.5283], ["In", 0.008, 0.5043, 0.4908], ["In", 0.221, 0.7178, 0.4978], ["In", 0.5106, 0.9856, 0.4979], ["In", 0.7916, 0.2794, 0.5112], ["In", 0.5239, 0.5372, 0.5009], ["In", 0.7588, 0.7341, 0.5048], ["Sb", 0.1451, 0.3585, 0.4617], ["Sb", 0.3796, 0.1202, 0.454], ["Sb", 0.1275, 0.88, 0.4526], ["Sb", 0.3762, 0.6267, 0.4488], ["Sb", 0.6357, 0.3774, 0.4593], ["Sb", 0.8704, 0.1275, 0.4548], ["Sb", 0.6416, 0.8651, 0.4506], ["Sb", 0.8742, 0.625, 0.4462], ["In", 0.005, 0.2463, 0.4046], ["In", 0.2519, 0.0014, 0.4006], ["In", 0.0027, 0.7544, 0.4005], ["In", 0.2509, 0.4938, 0.4027], ["In", 0.5061, 0.2569, 0.4036], ["In", 0.7518, 0.0017, 0.4007], ["In", 0.5052, 0.7543, 0.4002], ["In", 0.7466, 0.4976, 0.4004], ["Sb", 0.125, 0.125, 0.3504], ["Sb", 0.375, 0.375, 0.3504], ["Sb", 0.125, 0.625, 0.3504], ["Sb", 0.375, 0.875, 0.3504], ["Sb", 0.625, 0.125, 0.3504], ["Sb", 0.875, 0.375, 0.3504], ["Sb", 0.625, 0.625, 0.3504], ["Sb", 0.875, 0.875, 0.3504], ["In", 0.0, 0.0, 0.3003], ["In", 0.25, 0.25, 0.3003], ["In", 0.0, 0.5, 0.3003], ["In", 0.25, 0.75, 0.3003], ["In", 0.5, 0.0, 0.3003], ["In", 0.75, 0.25, 0.3003], ["In", 0.5, 0.5, 0.3003], ["In", 0.75, 0.75, 0.3003], ["Sb", 0.125, 0.375, 0.2503], ["Sb", 0.375, 0.125, 0.2503], ["Sb", 0.125, 0.875, 0.2503], ["Sb", 0.375, 0.625, 0.2503], ["Sb", 0.625, 0.375, 0.2503], ["Sb", 0.875, 0.125, 0.2503], ["Sb", 0.625, 0.875, 0.2503], ["Sb", 0.875, 0.625, 0.2503], ["In", 0.0, 0.25, 0.2002], ["In", 0.25, 0.0, 0.2002], ["In", 0.0, 0.75, 0.2002], ["In", 0.25, 0.5, 0.2002], ["In", 0.5, 0.25, 0.2002], ["In", 0.75, 0.0, 0.2002], ["In", 0.5, 0.75, 0.2002], ["In", 0.75, 0.5, 0.2002], ["Sb", 0.125, 0.125, 0.1502], ["Sb", 0.375, 0.375, 0.1502], ["Sb", 0.125, 0.625, 0.1502], ["Sb", 0.375, 0.875, 0.1502], ["Sb", 0.625, 0.125, 0.1502], ["Sb", 0.875, 0.375, 0.1502], ["Sb", 0.625, 0.625, 0.1502], ["Sb", 0.875, 0.875, 0.1502], ["In", 0.9943, 0.0042, 0.1004], ["In", 0.2525, 0.2479, 0.0998], ["In", 0.0149, 0.4861, 0.1019], ["In", 0.2521, 0.745, 0.1016], ["In", 0.4991, 0.0045, 0.0995], ["In", 0.7554, 0.2455, 0.0979], ["In", 0.5018, 0.5006, 0.1024], ["In", 0.7567, 0.7456, 0.0981], ["Sb", 0.1272, 0.3627, 0.0472], ["Sb", 0.3842, 0.1372, 0.0477], ["Sb", 0.1201, 0.8678, 0.0552], ["Sb", 0.3765, 0.6196, 0.0538], ["Sb", 0.6366, 0.3912, 0.0532], ["Sb", 0.8639, 0.1077, 0.0485], ["Sb", 0.6297, 0.8849, 0.0482], ["Sb", 0.8934, 0.6104, 0.0526], ["In", 0.9781, 0.2453, 0.0005], ["In", 0.239, 0.0054, 0.0117], ["In", 0.0223, 0.7278, 0.0023], ["In", 0.2832, 0.4667, 0.0039], ["In", 0.5178, 0.2725, 0.0015], ["In", 0.697, 0.0222, 0.9853], ["In", 0.4599, 0.7901, 0.0137], ["In", 0.7839, 0.4829, 0.9993], ["O", 0.444, 0.4235, 0.8568], ["Hf", 0.9756, 0.6277, 0.6516], ["Ti", 0.4369, 0.8538, 0.7626], ["O", 0.9825, 0.4084, 0.8796], ["O", 0.7452, 0.2724, 0.6674], ["O", 0.9985, 0.9297, 0.9334], ["O", 0.4756, 0.9165, 0.6324], ["Hf", 0.5435, 0.1449, 0.9], ["O", 0.2483, 0.6566, 0.5585], ["Ti", 0.8426, 0.4033, 0.8762], ["O", 0.2089, 0.1506, 0.9138], ["O", 0.6468, 0.4828, 0.8515], ["Ti", 0.554, 0.896, 0.9048], ["Ti", 0.6298, 0.5831, 0.7169], ["O", 0.6409, 0.9066, 0.8615], ["Ti", 0.8779, 0.0114, 0.924], ["Hf", 0.3994, 0.9891, 0.6835], ["O", 0.2867, 0.372, 0.8959], ["O", 0.412, 0.2248, 0.8976], ["O", 0.1599, 0.5564, 0.8814], ["Ti", 0.2017, 0.5795, 0.6746], ["O", 0.4029, 0.283, 0.6552], ["Ti", 0.7975, 0.1464, 0.8528], ["O", 0.2757, 0.7721, 0.8942], ["Ti", 0.2185, 0.8825, 0.7387], ["Ti", 0.782, 0.774, 0.7755], ["O", 0.1317, 0.0246, 0.7383], ["O", 0.8708, 0.9213, 0.5887], ["O", 0.8242, 0.5464, 0.8755], ["O", 0.5456, 0.5125, 0.9258], ["O", 0.4696, 0.0696, 0.5643], ["O", 0.1978, 0.3089, 0.518], ["Hf", 0.8748, 0.1898, 0.6891], ["O", 0.5658, 0.3176, 0.8067], ["O", 0.3829, 0.4897, 0.7922], ["O", 0.8569, 0.7566, 0.8885], ["O", 0.6852, 0.1896, 0.8878], ["O", 0.283, 0.8898, 0.6802], ["O", 0.9423, 0.0255, 0.6903], ["O", 0.8271, 0.8343, 0.7177], ["O", 0.9482, 0.9503, 0.7734], ["O", 0.7449, 0.4057, 0.92], ["Ti", 0.0321, 0.8673, 0.8115], ["Ti", 0.1008, 0.3616, 0.6901], ["O", 0.8019, 0.3527, 0.824], ["O", 0.581, 0.3873, 0.6094], ["Ti", 0.9847, 0.1775, 0.5859], ["Hf", 0.1952, 0.373, 0.5831], ["O", 0.9145, 0.1613, 0.6324], ["Ti", 0.0146, 0.2504, 0.8948], ["O", 0.7344, 0.9105, 0.7804], ["O", 0.3985, 0.3819, 0.976], ["Ti", 0.0398, 0.068, 0.7773], ["Ti", 0.3848, 0.9668, 0.5854], ["O", 0.6743, 0.8085, 0.5665], ["O", 0.8182, 0.376, 0.6016], ["Hf", 0.4407, 0.3767, 0.9153], ["O", 0.3517, 0.8958, 0.9931], ["O", 0.4534, 0.8691, 0.5451], ["Ti", 0.6694, 0.4049, 0.8091], ["Ti", 0.6086, 0.1172, 0.5661], ["Ti", 0.1181, 0.6053, 0.5695], ["O", 0.2621, 0.2277, 0.5863], ["Ti", 0.6907, 0.3621, 0.7142], ["Hf", 0.8346, 0.9835, 0.7357], ["Ti", 0.7372, 0.8987, 0.6006], ["O", 0.6013, 0.8052, 0.9426], ["Hf", 0.9198, 0.2777, 0.7806], ["O", 0.3058, 0.3027, 0.8181], ["O", 0.9994, 0.109, 0.9081], ["O", 0.0782, 0.0017, 0.8225], ["Hf", 0.3532, 0.5911, 0.6012], ["Ti", 0.2151, 0.6412, 0.919], ["O", 0.723, 0.6817, 0.7389], ["O", 0.0668, 0.7159, 0.6041], ["O", 0.6522, 0.6683, 0.896], ["Ti", 0.9376, 0.4142, 0.5789], ["O", 0.9088, 0.7688, 0.8007], ["O", 0.5661, 0.2886, 0.9359], ["Hf", 0.4923, 0.6609, 0.9164], ["O", 0.6209, 0.6588, 0.5182], ["O", 0.182, 0.4685, 0.815], ["O", 0.3108, 0.7731, 0.746], ["O", 0.3437, 0.9665, 0.7471], ["Ti", 0.8626, 0.668, 0.8441], ["Ti", 0.0773, 0.0053, 0.6822], ["O", 0.3602, 0.897, 0.8191], ["O", 0.9172, 0.1863, 0.8293], ["O", 0.6404, 0.6834, 0.6729], ["O", 0.6661, 0.4712, 0.6831], ["O", 0.2583, 0.8681, 0.5961], ["O", 0.6666, 0.4648, 0.758], ["Hf", 0.3083, 0.5003, 0.8507], ["O", 0.1069, 0.6824, 0.6791], ["O", 0.1103, 0.0923, 0.9861], ["O", 0.525, 0.0833, 0.6959], ["O", 0.8812, 0.7408, 0.5465], ["O", 0.462, 0.7403, 0.7919], ["O", 0.4916, 0.8507, 0.7066], ["O", 0.5826, 0.021, 0.9332], ["O", 0.9844, 0.2916, 0.703], ["O", 0.0571, 0.8782, 0.5494], ["Ti", 0.5498, 0.8048, 0.6575], ["Hf", 0.184, 0.8052, 0.6479], ["O", 0.7408, 0.5997, 0.9574], ["O", 0.096, 0.4678, 0.552], ["Ti", 0.6344, 0.1546, 0.6783], ["O", 0.4083, 0.7365, 0.9561], ["Ti", 0.3609, 0.7732, 0.8437], ["O", 0.1095, 0.8666, 0.6997], ["O", 0.1787, 0.3518, 0.7337], ["Ti", 0.6366, 0.9839, 0.8155], ["O", 0.5292, 0.9548, 0.7826], ["O", 0.745, 0.6873, 0.8172], ["Hf", 0.2726, 0.1894, 0.6473], ["Ti", 0.6779, 0.5339, 0.9043], ["O", 0.5183, 0.0675, 0.8476], ["O", 0.7147, 0.1019, 0.8118], ["O", 0.8344, 0.3308, 0.9857], ["Hf", 0.7407, 0.2561, 0.9445], ["Hf", 0.3695, 0.6254, 0.7621], ["O", 0.3496, 0.4245, 0.5826], ["O", 0.0399, 0.8102, 0.8633], ["O", 0.5026, 0.6, 0.7317], ["O", 0.8615, 0.2624, 0.8974], ["Ti", 0.0588, 0.4923, 0.8431], ["O", 0.6846, 0.2474, 0.5596], ["O", 0.2022, 0.5238, 0.6143], ["O", 0.4388, 0.1518, 0.7745], ["Ti", 0.6927, 0.3096, 0.6107], ["O", 0.8297, 0.0226, 0.8731], ["O", 0.0822, 0.6415, 0.5171], ["O", 0.4211, 0.5107, 0.6467], ["O", 0.4915, 0.7205, 0.6172], ["O", 0.9648, 0.5401, 0.6022], ["O", 0.6866, 0.8559, 0.6515], ["O", 0.0907, 0.9317, 0.6283], ["O", 0.0379, 0.3111, 0.5916], ["O", 0.13, 0.2685, 0.8567], ["Ti", 0.4289, 0.3554, 0.798], ["Ti", 0.4431, 0.208, 0.7248], ["Ti", 0.3235, 0.8657, 0.9367], ["O", 0.6789, 0.0172, 0.5918], ["O", 0.2829, 0.681, 0.6458], ["O", 0.6293, 0.0881, 0.5144], ["O", 0.0144, 0.3908, 0.7995], ["O", 0.1876, 0.3278, 0.6467], ["Ti", 0.119, 0.0559, 0.9342], ["O", 0.9831, 0.5959, 0.8302], ["Hf", 0.1615, 0.323, 0.7936], ["O", 0.4537, 0.6074, 0.554], ["O", 0.2692, 0.5696, 0.7206], ["Ti", 0.444, 0.3897, 0.6245], ["O", 0.8204, 0.1161, 0.9527], ["O", 0.0683, 0.2076, 0.7778], ["Ti", 0.9935, 0.7981, 0.9152], ["O", 0.7473, 0.0843, 0.6997], ["O", 0.9015, 0.1323, 0.7506], ["O", 0.2228, 0.5751, 0.9648], ["O", 0.1382, 0.1173, 0.6604], ["O", 0.3598, 0.5866, 0.9002], ["O", 0.9014, 0.7519, 0.9616], ["O", 0.14, 0.8323, 0.7821], ["Ti", 0.4016, 0.0486, 0.8116], ["O", 0.3353, 0.1344, 0.7011], ["O", 0.7832, 0.9137, 0.9461], ["O", 0.8829, 0.7521, 0.6351], ["O", 0.6102, 0.1842, 0.625], ["O", 0.8041, 0.3093, 0.7405], ["O", 0.0967, 0.7235, 0.9406], ["O", 0.8955, 0.1954, 0.5481], ["Ti", 0.9496, 0.8058, 0.583], ["O", 0.3109, 0.1118, 0.8402], ["O", 0.2703, 0.0167, 0.5515], ["O", 0.2093, 0.9456, 0.9415], ["O", 0.413, 0.334, 0.7433], ["Ti", 0.2678, 0.233, 0.8758], ["Hf", 0.7569, 0.7499, 0.9363], ["Ti", 0.151, 0.9547, 0.5775], ["O", 0.4799, 0.7688, 0.8739], ["O", 0.0412, 0.2859, 0.9443], ["Ti", 0.7786, 0.7328, 0.6816], ["O", 0.8564, 0.6183, 0.6879], ["O", 0.073, 0.0789, 0.5603], ["O", 0.8961, 0.4121, 0.5255], ["O", 0.3083, 0.6512, 0.8227], ["O", 0.3394, 0.0523, 0.6296], ["Hf", 0.5341, 0.743, 0.5589], ["O", 0.5879, 0.2614, 0.7133], ["O", 0.0738, 0.4964, 0.6785], ["O", 0.4158, 0.9358, 0.9092], ["O", 0.6519, 0.1762, 0.9868]]}, "structure_after_r2scan": {"lattice_angstrom": [[13.113, 0.0, 0.0], [0.0, 13.113, 0.0], [0.0, 0.0, 32.748]], "sites_fractional": [["In", 0.0039, 0.0113, 0.5023], ["In", 0.2735, 0.1789, 0.5314], ["In", 0.018, 0.4884, 0.4882], ["In", 0.2154, 0.7168, 0.4972], ["In", 0.5043, 0.9822, 0.4941], ["In", 0.7841, 0.2826, 0.5075], ["In", 0.5095, 0.5437, 0.4995], ["In", 0.7493, 0.7309, 0.5033], ["Sb", 0.1496, 0.3457, 0.4536], ["Sb", 0.3711, 0.1197, 0.4561], ["Sb", 0.1245, 0.8786, 0.4519], ["Sb", 0.3615, 0.6209, 0.4457], ["Sb", 0.626, 0.3831, 0.4594], ["Sb", 0.8729, 0.134, 0.4515], ["Sb", 0.6398, 0.864, 0.4487], ["Sb", 0.8747, 0.6172, 0.4489], ["In", 0.0072, 0.2576, 0.4006], ["In", 0.2504, 0.0011, 0.4008], ["In", 0.9975, 0.7496, 0.4013], ["In", 0.2344, 0.4844, 0.3986], ["In", 0.5005, 0.2522, 0.4055], ["In", 0.7532, 0.0035, 0.4007], ["In", 0.4991, 0.7492, 0.4005], ["In", 0.745, 0.4968, 0.4007], ["Sb", 0.125, 0.125, 0.3504], ["Sb", 0.375, 0.375, 0.3504], ["Sb", 0.125, 0.625, 0.3504], ["Sb", 0.375, 0.875, 0.3504], ["Sb", 0.625, 0.125, 0.3504], ["Sb", 0.875, 0.375, 0.3504], ["Sb", 0.625, 0.625, 0.3504], ["Sb", 0.875, 0.875, 0.3504], ["In", 0.0, 0.0, 0.3003], ["In", 0.25, 0.25, 0.3003], ["In", 0.0, 0.5, 0.3003], ["In", 0.25, 0.75, 0.3003], ["In", 0.5, 0.0, 0.3003], ["In", 0.75, 0.25, 0.3003], ["In", 0.5, 0.5, 0.3003], ["In", 0.75, 0.75, 0.3003], ["Sb", 0.125, 0.375, 0.2503], ["Sb", 0.375, 0.125, 0.2503], ["Sb", 0.125, 0.875, 0.2503], ["Sb", 0.375, 0.625, 0.2503], ["Sb", 0.625, 0.375, 0.2503], ["Sb", 0.875, 0.125, 0.2503], ["Sb", 0.625, 0.875, 0.2503], ["Sb", 0.875, 0.625, 0.2503], ["In", 0.0, 0.25, 0.2002], ["In", 0.25, 0.0, 0.2002], ["In", 0.0, 0.75, 0.2002], ["In", 0.25, 0.5, 0.2002], ["In", 0.5, 0.25, 0.2002], ["In", 0.75, 0.0, 0.2002], ["In", 0.5, 0.75, 0.2002], ["In", 0.75, 0.5, 0.2002], ["Sb", 0.125, 0.125, 0.1502], ["Sb", 0.375, 0.375, 0.1502], ["Sb", 0.125, 0.625, 0.1502], ["Sb", 0.375, 0.875, 0.1502], ["Sb", 0.625, 0.125, 0.1502], ["Sb", 0.875, 0.375, 0.1502], ["Sb", 0.625, 0.625, 0.1502], ["Sb", 0.875, 0.875, 0.1502], ["In", 0.9914, 0.0058, 0.1002], ["In", 0.2525, 0.2483, 0.0987], ["In", 0.0134, 0.4877, 0.1009], ["In", 0.2481, 0.7485, 0.1013], ["In", 0.5, 0.0037, 0.0982], ["In", 0.7541, 0.2464, 0.0973], ["In", 0.5032, 0.4997, 0.1016], ["In", 0.7544, 0.7474, 0.0972], ["Sb", 0.1264, 0.363, 0.0454], ["Sb", 0.3825, 0.1354, 0.0448], ["Sb", 0.1155, 0.8697, 0.0531], ["Sb", 0.3694, 0.6145, 0.0543], ["Sb", 0.6362, 0.3904, 0.05], ["Sb", 0.8617, 0.1085, 0.0465], ["Sb", 0.6273, 0.8821, 0.0453], ["Sb", 0.8891, 0.6081, 0.0498], ["In", 0.9857, 0.2395, 0.9981], ["In", 0.236, 0.0045, 0.0089], ["In", 0.0186, 0.7274, 0.0006], ["In", 0.2813, 0.4663, 0.001], ["In", 0.5169, 0.2699, 0.9984], ["In", 0.6996, 0.0209, 0.9828], ["In", 0.4565, 0.7803, 0.014], ["In", 0.7859, 0.4774, 0.9946], ["O", 0.4444, 0.428, 0.8523], ["Hf", 0.9614, 0.6359, 0.6491], ["Ti", 0.4243, 0.8564, 0.7619], ["O", 0.9723, 0.4083, 0.874], ["O", 0.7432, 0.2808, 0.6689], ["O", 0.0009, 0.9329, 0.9277], ["O", 0.4636, 0.9261, 0.6323], ["Hf", 0.5443, 0.1486, 0.8964], ["O", 0.2365, 0.6589, 0.558], ["Ti", 0.8274, 0.4009, 0.8719], ["O", 0.2094, 0.1536, 0.9106], ["O", 0.6862, 0.4569, 0.849], ["Ti", 0.5523, 0.8986, 0.9036], ["Ti", 0.6138, 0.5923, 0.7162], ["O", 0.6343, 0.9096, 0.8587], ["Ti", 0.8792, 0.0162, 0.9194], ["Hf", 0.3885, 0.9959, 0.684], ["O", 0.2863, 0.3755, 0.8921], ["O", 0.412, 0.2288, 0.8914], ["O", 0.1518, 0.5567, 0.879], ["Ti", 0.1854, 0.5857, 0.673], ["O", 0.39, 0.2907, 0.6586], ["Ti", 0.7975, 0.1547, 0.8466], ["O", 0.2735, 0.7717, 0.895], ["Ti", 0.2031, 0.8923, 0.7386], ["Ti", 0.7721, 0.7762, 0.7744], ["O", 0.1168, 0.0223, 0.741], ["O", 0.8584, 0.9292, 0.5874], ["O", 0.8298, 0.5526, 0.8756], ["O", 0.5479, 0.5099, 0.9189], ["O", 0.4577, 0.0886, 0.5674], ["O", 0.2119, 0.3229, 0.528], ["Hf", 0.8682, 0.1845, 0.6837], ["O", 0.5672, 0.3186, 0.8025], ["O", 0.3753, 0.4963, 0.7896], ["O", 0.8538, 0.7612, 0.8854], ["O", 0.6847, 0.1923, 0.884], ["O", 0.2699, 0.8982, 0.6811], ["O", 0.929, 0.0257, 0.6902], ["O", 0.8175, 0.8414, 0.717], ["O", 0.934, 0.9624, 0.7758], ["O", 0.7486, 0.407, 0.9207], ["Ti", 0.0205, 0.8661, 0.8103], ["Ti", 0.0796, 0.369, 0.6901], ["O", 0.8025, 0.3201, 0.823], ["O", 0.5714, 0.3881, 0.6098], ["Ti", 0.9784, 0.1819, 0.5813], ["Hf", 0.1865, 0.3753, 0.5839], ["O", 0.9115, 0.1574, 0.6282], ["Ti", 0.0132, 0.259, 0.8924], ["O", 0.7227, 0.9108, 0.7793], ["O", 0.397, 0.385, 0.9717], ["Ti", 0.025, 0.0748, 0.7845], ["Ti", 0.3785, 0.9832, 0.5863], ["O", 0.6668, 0.8086, 0.5654], ["O", 0.8096, 0.3816, 0.5995], ["Hf", 0.4398, 0.3788, 0.9117], ["O", 0.3466, 0.8853, 0.9939], ["O", 0.4507, 0.8822, 0.5446], ["Ti", 0.6797, 0.3912, 0.7997], ["Ti", 0.5982, 0.1262, 0.5632], ["Ti", 0.1036, 0.6093, 0.5678], ["O", 0.2503, 0.2269, 0.592], ["Ti", 0.6783, 0.3753, 0.7106], ["Hf", 0.8201, 0.9908, 0.737], ["Ti", 0.7257, 0.9038, 0.5986], ["O", 0.606, 0.8092, 0.9398], ["Hf", 0.9127, 0.281, 0.7749], ["O", 0.3026, 0.3101, 0.8147], ["O", 0.0006, 0.1152, 0.9047], ["O", 0.0714, 0.9999, 0.8251], ["Hf", 0.3429, 0.5958, 0.6012], ["Ti", 0.2092, 0.6418, 0.9163], ["O", 0.708, 0.6888, 0.7378], ["O", 0.0539, 0.7246, 0.6019], ["O", 0.6508, 0.6683, 0.8922], ["Ti", 0.9297, 0.4199, 0.5764], ["O", 0.9017, 0.7741, 0.7974], ["O", 0.5626, 0.2872, 0.9333], ["Hf", 0.4894, 0.6585, 0.9127], ["O", 0.6067, 0.6644, 0.516], ["O", 0.175, 0.4697, 0.8123], ["O", 0.3005, 0.7808, 0.7457], ["O", 0.3345, 0.9745, 0.7484], ["Ti", 0.8621, 0.6678, 0.8419], ["Ti", 0.0653, 0.0095, 0.6848], ["O", 0.3538, 0.899, 0.819], ["O", 0.9244, 0.17, 0.8206], ["O", 0.6297, 0.6947, 0.6714], ["O", 0.653, 0.4845, 0.6804], ["O", 0.246, 0.8729, 0.5951], ["O", 0.6393, 0.4756, 0.7556], ["Hf", 0.3024, 0.5012, 0.8476], ["O", 0.0916, 0.6894, 0.6766], ["O", 0.1029, 0.0995, 0.9822], ["O", 0.5141, 0.0929, 0.6933], ["O", 0.8726, 0.751, 0.5439], ["O", 0.4516, 0.7433, 0.7914], ["O", 0.4795, 0.8582, 0.706], ["O", 0.5827, 0.0251, 0.9297], ["O", 0.9579, 0.3003, 0.7054], ["O", 0.0461, 0.8898, 0.549], ["Ti", 0.5391, 0.8133, 0.657], ["Hf", 0.174, 0.8122, 0.6471], ["O", 0.7412, 0.5989, 0.953], ["O", 0.0841, 0.4709, 0.5517], ["Ti", 0.6265, 0.1615, 0.6779], ["O", 0.4144, 0.7327, 0.9545], ["Ti", 0.3569, 0.7746, 0.8424], ["O", 0.0979, 0.8691, 0.6993], ["O", 0.1644, 0.3631, 0.7313], ["Ti", 0.6258, 0.99, 0.8138], ["O", 0.5204, 0.9592, 0.7801], ["O", 0.7438, 0.6829, 0.8151], ["Hf", 0.2564, 0.1972, 0.6513], ["Ti", 0.6833, 0.5374, 0.9021], ["O", 0.5139, 0.0725, 0.8438], ["O", 0.7127, 0.1029, 0.8069], ["O", 0.8387, 0.3254, 0.9835], ["Hf", 0.7441, 0.2541, 0.9427], ["Hf", 0.3542, 0.6313, 0.7603], ["O", 0.3438, 0.4308, 0.5859], ["O", 0.0346, 0.8025, 0.8603], ["O", 0.4851, 0.6145, 0.7278], ["O", 0.8613, 0.2619, 0.8935], ["Ti", 0.0517, 0.4937, 0.84], ["O", 0.6763, 0.2547, 0.5574], ["O", 0.1914, 0.5305, 0.6142], ["O", 0.4353, 0.1592, 0.7718], ["Ti", 0.6855, 0.3142, 0.609], ["O", 0.8282, 0.0318, 0.8692], ["O", 0.0761, 0.6395, 0.5142], ["O", 0.4165, 0.5214, 0.6474], ["O", 0.4809, 0.7309, 0.6161], ["O", 0.9548, 0.5492, 0.5992], ["O", 0.6738, 0.8676, 0.65], ["O", 0.0836, 0.9437, 0.6285], ["O", 0.0262, 0.3154, 0.5898], ["O", 0.1278, 0.2711, 0.8532], ["Ti", 0.4277, 0.3625, 0.7965], ["Ti", 0.4338, 0.2194, 0.7217], ["Ti", 0.322, 0.8633, 0.9375], ["O", 0.6652, 0.0186, 0.585], ["O", 0.2702, 0.6875, 0.6452], ["O", 0.6087, 0.0977, 0.5114], ["O", 0.0082, 0.3902, 0.796], ["O", 0.1683, 0.3324, 0.649], ["Ti", 0.1177, 0.06, 0.9309], ["O", 0.9784, 0.5967, 0.8234], ["Hf", 0.155, 0.3239, 0.7908], ["O", 0.4412, 0.6156, 0.5531], ["O", 0.2531, 0.5767, 0.7191], ["Ti", 0.4348, 0.3975, 0.6274], ["O", 0.8244, 0.1178, 0.9498], ["O", 0.0651, 0.209, 0.7716], ["Ti", 0.9904, 0.7992, 0.913], ["O", 0.7369, 0.086, 0.696], ["O", 0.8798, 0.1424, 0.7458], ["O", 0.2237, 0.5769, 0.9619], ["O", 0.1228, 0.1257, 0.6659], ["O", 0.3572, 0.5866, 0.8966], ["O", 0.8995, 0.7555, 0.959], ["O", 0.1257, 0.8314, 0.7803], ["Ti", 0.3953, 0.0541, 0.8063], ["O", 0.3246, 0.1396, 0.7031], ["O", 0.7856, 0.9175, 0.9415], ["O", 0.8682, 0.7596, 0.633], ["O", 0.6137, 0.1867, 0.6239], ["O", 0.7762, 0.3423, 0.7499], ["O", 0.0928, 0.7236, 0.9389], ["O", 0.8852, 0.1985, 0.5454], ["Ti", 0.9393, 0.8153, 0.581], ["O", 0.3041, 0.1174, 0.8354], ["O", 0.264, 0.025, 0.5521], ["O", 0.2115, 0.9516, 0.943], ["O", 0.4064, 0.3439, 0.7416], ["Ti", 0.2676, 0.2347, 0.8721], ["Hf", 0.7567, 0.7533, 0.9332], ["Ti", 0.1439, 0.9621, 0.5777], ["O", 0.4769, 0.7693, 0.872], ["O", 0.0417, 0.2941, 0.9415], ["Ti", 0.7677, 0.742, 0.6801], ["O", 0.8435, 0.6267, 0.6862], ["O", 0.0705, 0.0894, 0.5554], ["O", 0.8921, 0.4118, 0.5231], ["O", 0.2961, 0.6557, 0.8211], ["O", 0.3241, 0.0585, 0.6315], ["Hf", 0.5241, 0.7509, 0.5582], ["O", 0.5775, 0.2727, 0.7098], ["O", 0.0558, 0.5027, 0.6766], ["O", 0.4139, 0.9343, 0.9103], ["O", 0.6548, 0.1758, 0.9841]]}, "definitions": "The barrier for holes is the channel's valence edge less the insulator's, and that for electrons is the insulator's conduction edge less the channel's. By our own rule, the glass's valence edge passes over one filled level for every 20 anions, which in oxides usually puts it 0.2 to 0.7 eV under the highest, and with nitrogen can put it further. Its conduction edge passes over up to as many empty levels that are spread over fewer than ten atoms.", "notes_on_the_results": {"caveats": ["The channel has next to no gap in this calculation, and any that the real one has would lower the barrier for electrons."]}, "run_times": ["r²SCAN and HSE06 on the channel's crystal in our DFT code (8 atoms): 59 s on 16 vCPUs (AMD EPYC).", "melt, quench and vibrations of the glass with PET-MAD, 6 runs (102 atoms): 1,561 to 2,541 s each on 4 vCPUs (AMD EPYC).", "r²SCAN relaxation of the glass in our DFT code, 6 runs (102 atoms): 176 to 588 s each on 16 vCPUs (AMD EPYC).", "levels of the glass in our DFT code, once with HSE06 and twice with dielectric-dependent PBE0, 6 runs (102 atoms): 340 to 670 s each on 16 vCPUs (AMD EPYC).", "melt and quench of the insulator on the channel with PET-MAD, 10 runs (280 atoms): 1,300 to 1,727 s each on 16 vCPUs (AMD EPYC, Intel Xeon).", "r²SCAN relaxation of the stack in our DFT code, 10 runs (280 atoms): 695 to 1,142 s each on 16 vCPUs (AMD EPYC, Intel Xeon)."]}